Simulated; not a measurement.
{"what": "The passage of one Cs atom through monolayer 1H-TaS₂ with two S vacancies, one in each face and as close as they can be.", "series": ["Metals through monolayer 1H-TaS₂ with two S vacancies, one in each face and as close as they can be (the metal changes)", "Cs through openings in monolayer 1H-TaS₂ (the opening changes)", "Cs through sheets with two chalcogen vacancies, one in each face and as close as they can be (the sheet changes)"], "method": "Plane-wave PAW DFT in our DFT code, with a smooth cutoff about 330 eV, Gaussian smearing of 0.1 eV, a dipole correction and a search for lower electronic states at each minimum and top. Structures, and every value that names no other method, are from rev-vdW-DF2 on a shifted 2×2 k-mesh, at its own lattice constant. The values of r²SCAN+rVV10, RPBE are single points at those structures, and not their own minima or saddles. RPBE has no dispersion. In our tests r²SCAN+rVV10 made cells of this sheet magnetic with no guest, which is probably false and makes that method's values noisy. Each value under energies includes the change that rev-vdW-DF2 gave on a shifted 4×4 k-mesh. The periodic cell is neutral, with one guest, and the sheet free-standing, with no substrate, metal film or field. Energies are static, with no zero-point or thermal terms, and with collinear spin and no spin–orbit coupling.", "search": "The learned potential PET-MAD-S 1.6 proposed the structures: it dropped the atom on up to ten spots of each face (or of one, where they're alike) and put it at 16 random places in the sheet, all within 2.5 Å of the defect's middle, and relaxed 14 ways through, of which 3 had their minima relaxed in DFT. The minima and tops given here were then relaxed in rev-vdW-DF2, with every atom free and the cell fixed, the tops by a climbing elastic band. The atom was also dropped into the widest channel in rev-vdW-DF2 itself. The path is the lowest over all those hops, which may be joined through copies by symmetry. Hops that looked far lower than the highest weren't climbed. No path was tried on which the atom stays behind in place of one of the sheet's, so a lower route may exist.", "lab_check": "The barriers are unchecked, as we found no measured one for a metal's passage through a known opening. Against related measurements, mostly on supported sheets or bulk crystals, r²SCAN+rVV10 missed two of our marks. Taking a top under the free atom's energy plus 0.3 eV as passable, it gave 4 of 5 reported outcomes (3 of them inferred with DFT's help), but not the only one that was blocked, Au at bilayer silica. For K on graphene it gave a binding 46% (0.46 eV) stronger, and a height just over 7% lower, than those on graphite, against marks of 25% and 7%. It met our marks on 6 bond lengths in graphene's holes (1.2% off on average; 4 are EXAFS fits of N-doped carbon powders) and on adatoms' sites and magnetism (5 of 6 right, but not Co's site).", "known_errors": "The search can miss a lower path or minimum. A second one, with other random starts and twice the effort, moved 5 of 58 random cases' barriers by over 0.1 eV: one down by 0.4 eV (53%), and four up by 8 to 14%. Another learned potential led DFT to a barrier over 0.1 eV lower in 2 of 27 (by 4 to 5%), and to such a deeper minimum in 1 of 28 (by 7% of its binding). Cells about twice as large moved 10 barriers by 0.05 eV on average (1.5% of their mean, but 45% of the smallest), and their binding energies by up to 7%, though the cases that depend most on the k-mesh weren't among them. In 4 cases VASP, on the same structures, differed by up to 0.02 eV in the barrier (at most 8%) and up to 0.13 eV in the binding energy (29% of that one).", "definitions": "A minimum counts if the guest has pulled none of the sheet's atoms from its place and lies within 3.3 Å of the defect's axis, or else only where no other was found. A landing is the lowest such one that an atom dropped from that side relaxed into, which can lie within the sheet, or at which the proposed paths stopped at over 2.1 Å from the middle on that side, if the way from there has the same top. A barrier is the path's top over that landing, so it leaves out the energy to get away again afterwards. The binding energy is the free atom's and the empty sheet's, less that of the deepest minimum that counts, which needn't lie on the path. A height is over the sheet's middle plane, as that lies about the atom. The solid metal is bcc Cs.", "empty_sheet": {"cell": "Ta16S30", "unstrained_lattice_constant_A": 3.325, "faces_are_alike": true, "widest_straight_channel_radius_to_the_nuclei_A": 1.89, "cell_moment_muB": {"rev-vdW-DF2": 0.0, "r²SCAN+rVV10": 0.42, "RPBE": 0.0}, "work_function_of_the_upper_face_eV": 5.96, "about": "This is the lowest form that was found from starts near the plain cut. One whose atoms have hopped to other sites could be lower.", "largest_move_as_the_opening_relaxed_A": 0.08}, "free_atom_moment_muB": {"rev-vdW-DF2": 1.0, "r²SCAN+rVV10": 1.0, "RPBE": 1.0}, "energies": {"barrier_from_above_eV": {"rev-vdW-DF2": 5.18, "r²SCAN+rVV10": 5.26, "RPBE": 5.64}, "binding_energy_eV": {"rev-vdW-DF2": 3.43, "r²SCAN+rVV10": 3.71, "RPBE": 2.96}, "top_over_the_free_atom_eV": {"rev-vdW-DF2": 1.75, "r²SCAN+rVV10": 1.55, "RPBE": 2.68}, "deepest_minimum_over_the_solid_metal_eV": {"rev-vdW-DF2": -2.71}, "top_over_the_solid_metal_eV": {"rev-vdW-DF2": 2.46}, "deepest_minimum_over_an_adatom_on_the_perfect_sheet_eV": {"rev-vdW-DF2": 0.18, "r²SCAN+rVV10": 0.0, "RPBE": 0.17}, "top_over_an_adatom_on_the_perfect_sheet_eV": {"rev-vdW-DF2": 5.36, "r²SCAN+rVV10": 5.27, "RPBE": 5.81}}, "agreement": {"barrier_from_above": "The 3 functionals span 0.46 eV (9% of rev-vdW-DF2's value), and agree on the sign.", "binding_energy": "The 3 functionals span 0.75 eV (22% of rev-vdW-DF2's value), and agree on the sign.", "top_over_the_free_atom": "The 3 functionals span 1.13 eV (65% of rev-vdW-DF2's value), and agree on the sign."}, "rates": {"about": "log₁₀ of the passages a second of an atom at the upper landing, by Arrhenius's law with an assumed, and not calculated, attempt frequency of 10¹³ per second. It leaves out getting away on the far side, and the atom's leaving by easier ways.", "at_100_C": {"rev-vdW-DF2": -57.0, "r²SCAN+rVV10": -58.0, "RPBE": -63.2, "spread_in_decades": 6.2}, "at_400_C": {"rev-vdW-DF2": -25.8, "r²SCAN+rVV10": -26.4, "RPBE": -29.2, "spread_in_decades": 3.4}}, "landing_from_above": {"height_A": 3.65, "nearest_neighbours_A": {"S": [3.79, 3.8, 3.83, 3.84, 3.85, 3.85], "Ta": [4.13, 4.14, 4.16]}, "guest_hirshfeld_moment_muB": 0.0, "guest_bader_charge_e": 0.87, "largest_move_of_a_sheet_atom_A": 0.06, "cell_moment_muB": {"rev-vdW-DF2": 0.0, "r²SCAN+rVV10": 0.36, "RPBE": 0.0}, "work_function_of_the_upper_face_eV": 4.56}, "top_of_the_path": {"height_A": -0.02, "nearest_neighbours_A": {"Ta": [2.91, 2.97, 3.43, 3.73, 3.85], "S": [3.08, 3.18, 3.36, 3.45, 3.56]}, "guest_hirshfeld_moment_muB": 0.0, "guest_bader_charge_e": 0.62, "sheet_bonds_opened": ["S–Ta from 2.43 to 4.01 Å", "S–Ta from 2.52 to 4.49 Å"], "sheet_bonds_made": ["S–Ta from 4.17 to 2.38 Å"], "largest_move_of_a_sheet_atom_A": 2.3, "cell_moment_muB": {"rev-vdW-DF2": 0.0, "r²SCAN+rVV10": 0.0, "RPBE": 0.0}, "work_function_of_the_upper_face_eV": 5.57, "energy_of_bending_the_sheet_alone_eV": 3.18}, "path": {"about": "From above to below, in rev-vdW-DF2, without the finer mesh. Energies count from the landing from above, and the images' include the smearing's entropy.", "steps": [{"minimum_eV": 0.0, "height_A": 3.65, "nearest_neighbours_A": {"S": [3.79, 3.8, 3.83, 3.84, 3.85, 3.85], "Ta": [4.13, 4.14, 4.16]}}, {"hop": "climbed", "top_eV": 5.24, "images_height_A": [3.65, 3.68, 3.41, 1.78, -0.02, -1.91, -3.42, -3.66, -3.65], "images_eV": [0.0, 0.12, 2.26, 3.86, 5.25, 3.71, 2.34, 1.7, 0.0], "images_cell_moment_muB": [0, 0, 0, 0, 0, 0, 0, 0, 0]}, {"minimum_eV": 0.0, "height_A": -3.65, "nearest_neighbours_A": {"S": [3.79, 3.8, 3.83, 3.84, 3.85, 3.85], "Ta": [4.13, 4.14, 4.16]}}], "crosses_this_far_from_the_axis_A": 0.4, "higher_paths_tops_eV": [5.51, 5.77]}, "structures": {"about": "Cartesian positions in Å, from rev-vdW-DF2, of the guest and of 24 of the sheet's atoms about its way.", "cell": [[13.302, 0.0, 0.0], [-6.651, 11.52, 0.0], [0.0, 0.0, 17.0]], "empty": ["Ta -1.70 0.98 0.00", "Ta -3.27 3.82 0.00", "S -1.63 2.81 1.59", "S -1.63 2.81 -1.59", "Ta 1.66 -4.81 0.00", "Ta 0.00 -1.87 0.00", "S 1.60 -2.83 1.56", "S 1.60 -2.83 -1.56", "Ta 1.62 0.94 0.00", "S 3.25 0.03 1.56", "S 3.25 0.03 -1.56", "Ta -0.02 3.83 0.00", "S 1.65 2.81 1.55", "S 1.65 2.81 -1.55", "Ta 3.28 -1.90 0.00", "Ta 4.99 0.97 0.00", "Ta 3.32 3.88 0.00", "Ta -4.94 0.92 0.00", "S -3.25 0.01 1.59", "S -3.25 0.01 -1.59", "Ta -1.70 -4.82 0.00", "Ta -3.33 -1.90 0.00", "S -1.61 -2.83 1.55", "S -1.61 -2.83 -1.55"], "landing_from_above": ["Cs -0.01 0.02 3.62", "Ta -1.70 0.98 -0.06", "Ta -3.27 3.81 0.01", "S -1.61 2.79 1.58", "S -1.65 2.83 -1.61", "Ta 1.65 -4.80 0.01", "Ta 0.01 -1.87 -0.06", "S 1.59 -2.80 1.55", "S 1.61 -2.86 -1.58", "Ta 1.62 0.93 -0.06", "S 3.22 0.02 1.55", "S 3.28 0.03 -1.58", "Ta -0.01 3.82 -0.01", "S 1.63 2.79 1.54", "S 1.66 2.83 -1.57", "Ta 3.28 -1.89 -0.02", "Ta 4.98 0.97 0.01", "Ta 3.33 3.86 0.01", "Ta -4.93 0.93 0.01", "S -3.22 0.00 1.58", "S -3.28 0.01 -1.61", "Ta -1.68 -4.81 0.01", "Ta -3.31 -1.90 -0.01", "S -1.60 -2.80 1.54", "S -1.62 -2.85 -1.57"], "top_of_the_path": ["Cs 0.32 0.29 -0.20", "Ta -2.26 1.35 0.61", "Ta -3.42 3.86 0.19", "S -1.64 3.13 1.99", "S -1.61 2.84 -1.24", "Ta 1.62 -4.86 -0.07", "Ta -0.11 -2.64 -0.46", "S 1.68 -2.68 1.20", "S 1.62 -3.21 -2.02", "Ta 3.39 1.16 -1.46", "S 3.27 0.03 0.66", "S 3.10 -0.67 -2.79", "Ta 0.04 3.99 0.24", "S 1.60 2.87 1.69", "S 1.72 2.82 -1.52", "Ta 3.31 -2.09 -0.62", "Ta 5.30 1.27 0.61", "Ta 3.22 3.97 0.25", "Ta -5.02 1.05 0.28", "S -3.42 -0.19 1.93", "S -3.26 0.08 -1.30", "Ta -1.65 -4.87 0.00", "Ta -3.42 -1.95 0.07", "S -1.57 -2.76 1.49", "S -1.97 -2.95 -1.81"]}, "run_times": ["relaxation with rev-vdW-DF2 in our DFT code (3 atoms): 9 s on 8 vCPUs (AMD EPYC).", "starting structures, relaxed by the learned potential PET-MAD-S 1.6 (46 atoms): 27 s on 4 vCPUs (AMD EPYC).", "rev-vdW-DF2 relaxations in our DFT code, with searches for lower electronic states, 17 runs (46 to 47 atoms): 74 to 226 s each on 16 vCPUs (AMD EPYC, Intel Xeon).", "a search for resting places and paths, by the learned potential PET-MAD-S 1.6 (47 atoms): 475 s on 8 vCPUs (AMD EPYC).", "rev-vdW-DF2 climbing elastic band in our DFT code, with a search for lower electronic states at its top, 3 runs (47 atoms): 445 to 461 s each on 16 vCPUs (AMD EPYC, Intel Xeon).", "single points in our DFT code, with searches for lower electronic states, by rev-vdW-DF2, r²SCAN+rVV10, RPBE, 4 runs (1 to 47 atoms): 29 to 1,199 s each on 16 vCPUs (AMD EPYC, Intel Xeon).", "single points in our DFT code, with searches for lower electronic states, by rev-vdW-DF2 (46 atoms): 67 s on 16 vCPUs (AMD EPYC).", "rev-vdW-DF2 relaxation of the solid metal in our DFT code (1 atoms): 21 s on 8 vCPUs (AMD EPYC)."]}